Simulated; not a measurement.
{"formula": "KErTe2", "space_group": "R-3m", "property": "band gap under pressure", "method": {"name": "r²SCAN+rVV10, from cells of slightly less and more volume with the shape and atoms relaxed, at 0 K", "program": "our DFT code", "known_error": "In our tests of r²SCAN on nine mostly stiff crystals without moments, the gap's dE/d ln V was on average 1.0 eV from the measured one and its dE/dP 7 meV per GPa, though a soft crystal's error per GPa can be many times that; none of those tests used our PAW files with 4f in the core."}, "notes": ["With 4f held in the core, the band edges are those of the other electrons, and the real crystal may have a 4f level between them.", "The slopes leave out spin–orbit coupling, which can change them.", "The remaining notes are on the crystal's structure and ground state.", "Er is calculated as trivalent, with its 4f electrons held in the core, so their moment and levels are left out. Its PAW file is pslibrary's, regenerated with an added f projector that was set by agreement with VASP.", "The gap in r²SCAN+rVV10 is typically 20 to 30% too narrow, by our tests.", "With spin–orbit coupling a gap in r²SCAN+rVV10 is usually too narrow, so it needn't be nearer the real one than the gap without.", "The ground state's values with spin–orbit coupling are our DFT code's without it, plus the changes that VASP finds in r²SCAN, since our DFT code can't add it with our PAW files that hold 4f electrons in the core."], "caution": "The crystal's structure or ground state is in some doubt; see the notes after the results.", "structure": {"cell": {"a": 4.42, "c": 24.286}, "sites": [["K", "3a", 0, 0, 0], ["Er", "3b", 0, 0, 0.5], ["Te", "6c", 0, 0, 0.2365]], "relaxed_in": "r²SCAN+rVV10", "starting_structure": "a measured one from the Crystallography Open Database"}, "values": {"gap_slope_with_pressure_meV_per_GPa": -82.7, "gap_slope_with_log_volume_eV": 2.73, "least_direct_gap_slope_with_log_volume_eV": 2.02, "hydrostatic_bulk_modulus_GPa": 33.0}, "ground_state": {"method": "r²SCAN+rVV10", "program": "our DFT code", "energy_above_hull_meV_per_atom": 0, "band_gap_eV": 1.58, "band_gap_with_spin_orbit_eV": 1.27, "magnetic_order_without_4f_moments": "none"}, "notes_on_the_results": {"notes": ["With 2% less and more volume (steps of 0.02 in ln V), and the shape and atoms relaxed, the pressure changes by +0.69 and −0.63 GPa, which is a bulk modulus of 33.0 GPa. Each 1% of volume changes a by 0.30% and c by 0.40%.", "The r²SCAN+rVV10 gap changes by −52 meV when squeezed and by +57 meV when stretched, so dE/d ln V is 2.73 eV and dE/dP is −82.7 meV per GPa.", "The least direct gap changes by −40 meV when squeezed and by +40 meV when stretched, so its dE/d ln V is 2.02 eV and its dE/dP is −61.0 meV per GPa.", "The remaining notes are on the crystal's structure and ground state.", "The ground state's band edges weren't searched for again with spin–orbit coupling, so its gap with that may be too wide."]}, "run_times": {"this_property": ["Our DFT code, r²SCAN+rVV10 relaxation in a fixed cell, 5 runs (4 atoms, 338 k-points): from 11 s (1 step) to 24 s (3 steps) on 4 vCPUs (AMD EPYC), summing to 79 s.", "Our DFT code, r²SCAN+rVV10 single point with band energies, 3 runs (4 atoms, bands at 40 k-points): from 9 s (75 k-points) to 10 s (81 k-points) on 4 vCPUs (AMD EPYC), summing to 28 s.", "Together these used 7.1 vCPU-minutes."]}}